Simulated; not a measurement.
{"formula": "Tl2TeSe3", "space_group": "C2/c", "property": "Bader charges", "method": {"name": "r²SCAN+rVV10, with Bader's analysis of the density", "program": "our DFT code", "known_error": "In our tests on over 100 crystals, our DFT code's and VASP's mean charges of an element differed by 0.01 e in the median, and by about 0.3 e at most, in perchlorates, where our DFT code's match a calculation with all the electrons."}, "notes": ["A Bader charge is not an oxidation state: in a salt it's usually smaller, and in an alloy it also counts how the atoms share the space.", "Our own script averages the atoms' charges, and gives any maximum of the density on a bond between two like atoms of a non-metal or metalloid to those atoms.", "Electrons between the atoms, as in an electride, count as an atom's unless the density has a maximum there.", "The values leave out spin–orbit coupling."], "caution": "The crystal's structure or ground state is in some doubt; see the notes after the results.", "values": {"mean_charges_e": {"Tl": 0.54, "Te": 0.82, "Se": -0.63}, "mean_basin_volumes_Å3": {"Tl": 29.6, "Te": 25.2, "Se": 30.9}}, "structure": {"cell": {"a": 14.433, "b": 6.229, "c": 8.217, "beta": 106.32}, "sites": [["Tl", "8f", 0.1773, -0.0097, 0.0917], ["Te", "4e", 0, 0.454, 0.25], ["Se", "4e", 0, 0.0408, 0.25], ["Se", "8f", 0.1393, 0.4864, 0.0665]], "relaxed_in": "r²SCAN+rVV10", "starting_structure": "a calculated one from the Alexandria database"}, "ground_state": {"method": "r²SCAN+rVV10", "program": "our DFT code", "energy_above_hull_meV_per_atom": 40, "magnetic_order": "none"}, "notes_on_the_results": {"notes": ["The remaining notes are on the crystal's structure and ground state.", "The crystal lies 40 meV per atom above another structure of this formula, one built by analogy in space group Pnma.", "The ground state's bands, in r²SCAN+rVV10, touch or overlap only slightly, and that functional can close a real gap."]}, "run_times": {"this_property": ["Our DFT code, r²SCAN+rVV10 single point with Bader charges (12 atoms, 120 k-points): 13 s on 16 vCPUs (Intel Xeon)."]}}